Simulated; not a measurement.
{"formula": "Tl6Se2S", "space_group": "C2/m", "property": "Bader charges", "method": {"name": "r²SCAN+rVV10, with Bader's analysis of the density", "program": "our DFT code", "known_error": "In our tests on over 100 crystals, our DFT code's and VASP's mean charges of an element differed by 0.01 e in the median, and by about 0.3 e at most, in perchlorates, where our DFT code's match a calculation with all the electrons."}, "notes": ["Sites are numbered by element in the order of the structure's list, and are given only where an element's atoms differ by 0.05 e or more.", "A Bader charge is not an oxidation state: in a salt it's usually smaller, and in an alloy it also counts how the atoms share the space.", "Our own script averages the atoms' charges, and gives any maximum of the density on a bond between two like atoms of a non-metal or metalloid to those atoms.", "The values leave out spin–orbit coupling.", "The remaining notes are on the crystal's structure and ground state.", "Without spin–orbit coupling, a narrow gap in r²SCAN+rVV10 of a compound of Sb, Te, Hg or Tl can be too wide as well as too narrow.", "With spin–orbit coupling a gap in r²SCAN+rVV10 is usually too narrow, so it needn't be nearer the real one than the gap without."], "values": {"mean_charges_e": {"Tl": 0.45, "Se": -0.87, "S": -0.97}, "charges_of_unlike_sites_e": {"Tl1": 0.45, "Tl2": 0.42, "Tl3": 0.49}, "mean_basin_volumes_Å3": {"Tl": 30.0, "Se": 31.8, "S": 27.8}}, "structure": {"cell": {"a": 13.299, "b": 4.384, "c": 9.448, "beta": 99.51}, "sites": [["Tl", "4i", 0.0498, 0, 0.3056], ["Tl", "4i", 0.3569, 0, 0.3978], ["Tl", "4i", 0.3534, 0, 0.0214], ["Se", "4i", 0.2909, 0, 0.6996], ["S", "2a", 0, 0, 0]], "relaxed_in": "r²SCAN+rVV10", "starting_structure": "a calculated one from the Alexandria database"}, "ground_state": {"method": "r²SCAN+rVV10", "program": "our DFT code", "energy_above_hull_meV_per_atom": 3, "magnetic_order": "none"}, "run_times": {"this_property": ["Our DFT code, r²SCAN+rVV10 single point with Bader charges (9 atoms, 162 k-points): 12 s on 16 vCPUs (Intel Xeon)."]}}